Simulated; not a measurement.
{"title": "Selective deposition: a molecule's loss from a full layer of SiMe₂(NMe₂)₂ [bis(dimethylamino)dimethylsilane] on amorphous MoO₃ with 4.1 OH per nm² (a model of molybdenum's native oxide), by heat", "notation": "A star marks what is bound to the surface. Where an atom or a bond is called the face's, it may be the layer's.", "scope": "Only a few sorts of loss were searched, and “the by-product” is whatever leaves the layer. The molecule's going back as it came isn't among them. A step that takes a proton of the face's was tried only for a molecule with one nearby. No other isomer of what leaves was searched.", "series": [{"series": "Selective deposition: a molecule's loss from a layer of SiMe₂(NMe₂)₂ [bis(dimethylamino)dimethylsilane] on each surface, by heat", "what_changes": "the surface"}, {"series": "Selective deposition: a molecule's loss from a layer of each inhibitor on amorphous MoO₃ with 4.1 OH per nm² (a model of molybdenum's native oxide), by heat", "what_changes": "the inhibitor"}], "method": {"slab": "The slab is a free film of fixed area, which a learned potential quenched from the melt, gave three split water molecules on top, and annealed. r²SCAN+rVV10 then relaxed it, and found no lower form in three anneals of 2 ps from 600 K. Its lower part is held, and its back is bare. It carries a layer of SiC₄H₁₂N from SiMe₂(NMe₂)₂, held by Si–O bonds, in place of some of the face's H (SiMe₂(NMe₂)₂ + H* → SiC₄H₁₂N* + C₂H₇N), with 3 in the cell, or 2.0 per nm². Learned potentials proposed that packing, and it's full by our own criterion. For each sort of loss up to three molecules were tried, from the half that the potential finds better held (or the nearest pairs, for a disulfide), and the easiest is given. A weaker one may go sooner, and the last ones later. For this record DFT relaxed all but the 43 held atoms of the slab's 156 (Mo₂₄Si₃C₁₂H₃₉N₃O₇₅), in a periodic cell of 13.00 by 13.00 Å at 120° (1.46 nm²) that is 32.5 Å high.", "dft": "Plane-wave PAW DFT, with a cutoff of 540 eV (around which the plane waves fade out), the Γ point alone, Gaussian smearing of 0.01 eV and a dipole correction. Each gas is one molecule in a box, at the same cutoff. Structures were converged on r²SCAN+rVV10's own forces, to 0.03 eV/Å unless a doubt says otherwise, by our optimiser, in which a learned potential only chooses the next point. Each energy is then a single point with a search for lower electronic states, magnetic ones included. The values in HSE06-D3(BJ), optB88-vdW and rev-vdW-DF2 are such single points on r²SCAN+rVV10's structures, and not those methods' own minima or saddles. ωB97M-V was run only where r²SCAN+rVV10 gives the slab a gap of over 1.2 eV in all the states concerned.", "search_for_reactions": "The sorts of reaction were chosen by rule, from the molecule's groups and the face's sites. Each was searched with the potential PET-MAD (PET-MAD-S 1.6, learned from r²SCAN without spin), with D3(BJ) added, from many conformers at a few sites of each kind, by climbing from half-made bonds and by driving them. DFT followed the likeliest paths of the likeliest sorts, going by their tops and by how firmly their products are held. A product is its own path's, where one was joined, and a lower one may lie at another site. A saddle has a negative curvature in DFT, and was followed down on both sides. No barrier was searched for between the layer and a path's own start. A lower path, or another reaction altogether, may exist.", "warnings": "The optimiser's points go through the program's interface for dynamics, which can warn of a trajectory's energy whenever the search jumps to an unrelated structure. A real change of electronic state at a given structure shows against its single point, and is then listed as a doubt.", "states": "All of these are r²SCAN+rVV10's, unless a key names another method. An atom's number is its place in the cell, and a bonded neighbour is any atom within about 1.3 times the sum of the covalent radii, which at a saddle can be a mere contact. An imaginary wavenumber is from DFT's curvature along a direction that the optimiser's model gave, so its size is a lower limit. A slab's gap and edges are those of the whole thin slab at its k-points, surface states and underside included, so they aren't the material's own. The dipole is the whole cell's, and is positive where its positive end is on top. Lists of vibrations hold the other atoms still, and so can give a smaller imaginary one. Positions are those of the molecule and the atoms that hold it, with the vacuum along +z."}, "known_errors": ["This method's transition states missed our check against measurements: r²SCAN+rVV10 put 18 of 19, mostly of small molecules on silicon and metals, lower against the gas than experiments do, and was off by 0.38 eV on average (76% of their mean size, or 3.7 decades in a rate at 250 °C), and rev-vdW-DF2 by 0.30 eV (59%). A second check judged r²SCAN+rVV10's mean errors by pass marks that we fixed beforehand. Its measurements are mostly of small molecules, and its desorptions mostly of weakly bound ones, near 200 K. The 55 free-energy barriers to desorption from metals were 22% off, mostly too high, which passes, but is no better than guessing one value for all (rev-vdW-DF2 was 30% off, mostly too low, and misses). Without Au and Ag r²SCAN+rVV10's error is 32%, which would miss. The 31 on bare oxides and graphite were 18% off, which passes (rev-vdW-DF2 was 29% off, and misses). The 20 prefactors of desorption were 1.5 decades off, mostly too high, which only just passes, but is no better than guessing one value for all. The 16 free-energy barriers to a first reaction on metals were 26% off, mostly too low, which misses (rev-vdW-DF2 was 26% off, mostly too low, and misses). The 14 free-energy barriers to a layer's decomposition on metals were 51% off, mostly too high, which misses, and is no better than guessing one value for all (rev-vdW-DF2 was 50% off, and misses). The worst was four times too high, in a perfect layer that left its fragments no free site, and 3 more layers gave no value. The 10 chances that a precursor reacts at a collision were 4.2 decades off, too high in 8, which misses, and is no better than guessing one value for all (rev-vdW-DF2 was 4.0 decades off, too high in 8, and misses). About half of those references are our estimates from the dose that saturates a face, whereas the calculation is for its best site. The 12 chances that H₂ or CH₄ reacts at a collision with a metal were 1.6 decades off, too high in 12, which passes (rev-vdW-DF2 was 1.0 decades off, too high in 10, and passes). The 43 full layers' densities were 27% off, which misses. On metals the outcome was right for 42 of 43 molecules that react on heating, and 18 of 27 that leave whole, which misses. Another 5 of its slowest cases hadn't ended. No rate was checked for a precursor of Mo, Ru or Hf, on a native oxide, or for any precursor on a layer.", "Outside the rates, energies are electronic ones, extrapolated to no smearing, with no zero-point, thermal or entropy terms and no spin–orbit coupling. They hold for this slab and coverage, and the slab's size wasn't varied for this case.", "The layer is one small, perfect patch, and its neighbours' rearranging adds noise to every energy. A molecule beside a gap, a step or an earlier loss may go much sooner. One that has made further bonds to the face or to its neighbours, which this layer leaves out, may go much later.", "These are calculated steps on ideal slabs, and no forecast of whether or where a film grows, even where the methods agree. A rule that we built on such steps called 22 of 50 published cases of selective deposition rightly (44%), where always saying “no selectivity” gets 25."], "doubts": ["This is one patch of 1.5 nm² of one glass, whose sites differ from each other and from other patches'. It has a hollow about 5 Å deep. All of its Mo is Mo(VI), where a real native oxide has lower oxides and the metal beneath it, which can take or give electrons.", "Some of these results are doubtful; see the notes after them."], "reactions": [{"sort": "leaving with a proton of the face's", "equation": "C₄H₁₂NOSi* + H* → C₄H₁₃NOSi", "outcome": "DFT joined no sound path from the reactants to the product. A further search near the proposed top found a saddle.", "values": [{"quantity": "energy of the highest saddle, from the surface before it", "eV": {"r²SCAN+rVV10": 1.64, "HSE06-D3(BJ)": 1.8, "optB88-vdW": 1.6, "rev-vdW-DF2": 1.58}, "agreement": "The slab's 4 methods with dispersion agree on the sign, and span 0.22 eV, or 13% of r²SCAN+rVV10's value."}, {"quantity": "reaction energy with the by-product in the gas, from the surface before it", "eV": {"r²SCAN+rVV10": 2.06, "HSE06-D3(BJ)": 2.02, "optB88-vdW": 2.2, "rev-vdW-DF2": 1.9}, "agreement": "The slab's 4 methods with dispersion agree on the sign, and span 0.30 eV, or 15% of r²SCAN+rVV10's value."}], "notes": ["HSE06-D3(BJ)'s values are less sure, since the program warned of the surface before the step, the surface after the step and the saddle (dispersion reference change)."], "states": [{"state": "the saddle", "lengths_Å": {"H98–O97": 1.31, "O56–H98": 1.15, "O97–Mo73": 2.08}, "imaginary_wavenumber_per_cm": 1303, "bonded_neighbours_Å": {"O56": "H98 1.15, Mo73 1.79", "Mo73": "O38 1.68, O56 1.79, O19 1.95, O7 2.00, O97 2.08, O62 2.20, H98 2.08", "O97": "Si121 1.67, Mo73 2.08", "H98": "O56 1.15, Mo73 2.08"}, "bader_charges_e": {"O56": -0.96, "Mo73": 2.82, "O97": -1.42, "H98": 0.64}, "gap_eV": {"r²SCAN+rVV10": 0.4, "HSE06-D3(BJ)": 1.09}, "dipole_e_Å": 1.27}, {"state": "the surface after the step", "is": "a minimum", "bonded_neighbours_Å": {"O56": "Mo73 1.68", "Mo73": "O38 1.68, O56 1.68, O62 1.94, O19 1.94, O7 2.25"}, "bader_charges_e": {"O56": -0.76, "Mo73": 2.73}, "gap_eV": {"r²SCAN+rVV10": 0.34, "HSE06-D3(BJ)": 1.1}, "band_edges_from_the_vacuum_eV": {"r²SCAN+rVV10": {"highest_filled": -5.38, "lowest_empty": -5.04}, "HSE06-D3(BJ)": {"highest_filled": -6.01, "lowest_empty": -4.92}}, "dipole_e_Å": 1.02}], "vibrations_at_its_top": {"method": "r²SCAN+rVV10, harmonic, with imaginary wavenumbers written as negative", "moving_atoms": "C4H13MoNO2Si", "zero_point_energy_less_the_reactants_eV": -0.11, "wavenumbers_per_cm": [3119, 3105, 3104, 3101, 3098, 3092, 3024, 3017, 3002, 2989, 2959, 2949, 1864, 1517, 1496, 1481, 1471, 1466, 1451, 1451, 1442, 1440, 1431, 1311, 1280, 1267, 1191, 1161, 1115, 1088, 1009, 975, 896, 846, 838, 831, 802, 753, 705, 690, 619, 481, 443, 404, 366, 358, 344, 276, 262, 242, 238, 219, 214, 202, 197, 164, 150, 136, 126, 104, 87, 73, 63, 46, 30, -1305]}, "positions_Å": {"the saddle": "O7 6.87 10.76 16.73; O19 5.65 9.35 14.57; O38 4.96 8.92 17.14; O56 3.29 10.73 15.94; O62 5.50 11.98 14.85; Mo73 5.02 10.28 16.16; O97 4.51 11.82 17.47; H98 3.46 11.54 16.74; Si121 4.86 12.23 19.05; C122 3.24 12.86 19.73; H123 2.99 13.81 19.25; H124 2.41 12.17 19.55; H125 3.30 13.04 20.81; C126 6.15 13.55 19.04; H127 5.76 14.40 18.48; H128 7.08 13.25 18.54; H129 6.40 13.89 20.05; C130 6.75 10.40 19.99; N131 5.38 10.86 19.95; C132 4.45 9.84 20.41; H133 6.90 9.51 19.37; H134 7.04 10.13 21.02; H135 7.43 11.18 19.64; H136 4.71 9.52 21.42; H137 4.46 8.95 19.76; H138 3.43 10.23 20.43", "the surface after the step": "O7 6.94 10.56 16.48; O19 5.51 9.20 14.67; O38 4.47 10.15 17.40; O56 3.24 10.81 15.19; O62 5.44 12.38 15.44; Mo73 4.79 10.59 15.81"}}], "rates": {"about": "Rates are by transition-state theory, from each named method's energies on r²SCAN+rVV10's structures, with a value for each temperature. The spread is the range of the methods' logarithms. rev-vdW-DF2 and optB88-vdW are close kin, so their agreement shows little. Gases are ideal, with their translation, rigid rotation, symmetry number and spin. Calculated vibrations are r²SCAN+rVV10's harmonic ones, of the whole molecule and of the surface's light atoms that it engages. A small imaginary one counts as real, and any under 50 cm⁻¹ is raised to that. Every site is taken to cover 0.2 nm², to match the calculated one, to ignore its neighbours and to trap each molecule that strikes it while it's empty. Desorption follows from that by detailed balance. “At once” marks a constant over kT/h, about 10¹³ s⁻¹, where this theory fails and no spread is given. A reaction's rate is how fast an unreacted site is converted for good, if that were its only reaction. A layer's group that leaves as a molecule counts as lost only once it's in the gas. Tunnelling, other conformers and a weakly bound molecule's free gliding are left out, so the spread isn't the whole error. These are single steps on an ideal face, and not rates of growth.", "celsius": [150, 250, 350, 450], "reactions": [{"equation": "C₄H₁₂NOSi* + H* → C₄H₁₃NOSi", "vibrations": "calculated", "over_its_transition_state": {"log10_prefactor_per_second_at_250_C": 13.3, "arrhenius_activation_energy_eV_at_250_C": {"r²SCAN+rVV10": 1.56, "rev-vdW-DF2": 1.5, "optB88-vdW": 1.52, "HSE06-D3(BJ)": 1.73}, "log10_rate_constant_per_second": {"r²SCAN+rVV10": [-5.3, -1.7, 0.7, 2.4], "rev-vdW-DF2": [-4.6, -1.2, 1.2, 2.8], "optB88-vdW": [-4.8, -1.4, 1.0, 2.7], "HSE06-D3(BJ)": [-7.2, -3.3, -0.6, 1.3], "spread": [2.6, 2.1, 1.8, 1.5]}}, "log10_rate_per_site_per_second": {"r²SCAN+rVV10": [-5.4, -1.7, 0.7, 2.4], "rev-vdW-DF2": [-4.6, -1.2, 1.2, 2.8], "optB88-vdW": [-6.5, -1.8, 0.9, 2.7], "HSE06-D3(BJ)": [-7.2, -3.3, -0.6, 1.3], "spread": [2.6, 2.1, 1.8, 1.5]}}]}, "notes_on_the_results": {"doubts": ["The layer is crowded, in that its weakest molecule gains 0.3 eV less than a lone one in r²SCAN+rVV10. Any one molecule's loss can relieve that, so a fast loss may only thin the layer.", "D3's coefficients for Mo switch near these structures, by a step of about 0.17 eV for each such atom, so HSE06-D3(BJ)'s values are less sure."]}, "run_times": ["r²SCAN+rVV10 relaxation, with the learned potential PET-MAD choosing the steps, 2 runs (136 to 156 atoms): 485 to 880 s each on 16 vCPUs (AMD EPYC, Intel Xeon).", "r²SCAN+rVV10 single point, with a search for lower electronic states, 5 runs (136 to 156 atoms): 324 to 1,179 s each on 16 vCPUs (AMD EPYC, Intel Xeon).", "search for the step's paths with the learned potential PET-MAD and D3(BJ) (156 atoms): 2,261 s on 32 vCPUs (AMD EPYC).", "r²SCAN+rVV10 search for saddles and their ends in the DFT code, with the learned potential PET-MAD choosing the steps (156 atoms): 19,723 s on 16 vCPUs (Intel Xeon).", "search for the lowest product with the learned potential PET-MAD and D3(BJ) (156 atoms): 415 s on 32 vCPUs (Intel Xeon).", "r²SCAN+rVV10 relaxation of a molecule in the DFT code, with the learned potential PET-MAD choosing the steps (20 atoms): 46 s on 8 vCPUs (AMD EPYC).", "r²SCAN+rVV10 single point of a molecule in the DFT code, with a search for lower electronic states (20 atoms): 37 s on 8 vCPUs (AMD EPYC).", "r²SCAN+rVV10 search near a path's top in the DFT code, with the learned potential PET-MAD choosing the steps (156 atoms): 4,302 s on 16 vCPUs (Intel Xeon).", "rev-vdW-DF2 single point, with a search for lower electronic states, 3 runs (136 to 156 atoms): 109 to 300 s each on 16 vCPUs (Intel Xeon).", "optB88-vdW single point, with a search for lower electronic states, 3 runs (136 to 156 atoms): 60 to 263 s each on 16 vCPUs (AMD EPYC, Intel Xeon).", "HSE06-D3(BJ) single point, with a search for lower electronic states, 3 runs (136 to 156 atoms): 1,010 to 1,536 s each on 16 vCPUs (Intel Xeon).", "rev-vdW-DF2 single point of a molecule in the DFT code, with a search for lower electronic states (20 atoms): 23 s on 8 vCPUs (AMD EPYC).", "optB88-vdW single point of a molecule in the DFT code, with a search for lower electronic states (20 atoms): 24 s on 8 vCPUs (AMD EPYC).", "HSE06-D3(BJ) single point of a molecule in the DFT code, with a search for lower electronic states (20 atoms): 73 s on 16 vCPUs (Intel Xeon).", "r²SCAN+rVV10 force constants by finite differences in the DFT code, 7 runs (136 to 156 atoms): 425 to 4,388 s each on 16 vCPUs (AMD EPYC, Intel Xeon).", "r²SCAN+rVV10 force constants by finite differences in the DFT code (20 atoms): 1,021 s on 8 vCPUs (Intel Xeon)."]}